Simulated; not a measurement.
{"film": "amorphous MgAl₂O₄", "guest": "Sc", "charge": "+3", "method": "Plane-wave PAW DFT in our DFT code, at Γ, in fixed periodic cells with one added atom of the guest. Many starts were proposed by a learned potential, and r²SCAN found every structure here, with a cutoff of 330 eV, coarse grids and a held total spin. Energies are single points at those structures, with a free spin and the program's search for lower electronic states, in r²SCAN, r²SCAN+rVV10 and PBEsol at 570 eV, and in HSE06 and DD-PBE0 at 510 eV. (The cutoffs are smooth, and the program's warnings quote their upper ends, 10% higher.) Another method may prefer another site, spin or path than r²SCAN's. DD-PBE0 is PBE0 with 1/ε∞ of exact exchange, here 0.36. A full shell with a wide gap was tested for a magnetic state only in r²SCAN. There is no spin–orbit coupling, and no thermal or zero-point term. A cell's highest filled and lowest empty Kohn–Sham levels are given where they lie at the guest, shifted for its images, which can put them outside the gap.", "cells": "The film is modelled by 6 periodic cells, with no surface, which were chosen from 8 for a low energy and a wide gap. First the learned potential PET-MAD-S 1.6 quenched them from the melt at a median rate of about 60 K/ps, with springs to keep hot anions from pairing. r²SCAN, in an earlier build of our DFT code, then aged each by keeping whichever of over 100 local disturbances lowered it, and r²SCAN+rVV10 relaxed it to zero stress. This record uses 2 of them.", "check_against_measurements": "This film and charge haven't been checked. In the method's main check, which it missed, singly charged ions' barriers in SiO₂ and As₂Se₃ were about a quarter too low. Six looser comparisons were from 56% too low to 31% too high, and four disputed or doubtful measurements were missed by factors of 2 to 9.", "known_errors": "Cells' barriers scatter by a median 21% of their mean. A missed chain leaves a barrier too high, and a missed site too low. Searched twice as hard from another seed, 11 barriers under 2.8 eV moved by a mean of 7% (37% at worst). Higher ones are usually too high: 11 moved by a mean of 12% (39% at worst), mostly downwards. The RPA, at r²SCAN's structures, differed from 113 full shells' barriers by a mean of 4%, and VASP's r²SCAN from 14 barriers by 1%. In cells four times as large, 9 barriers at charge +1 moved by a mean of 1.4%, and 3 other saddles weren't found again. Real films have rarer and deeper traps, and other defects, than a few small cells do.", "film_alone": {"atoms_in_a_cell": {"Al": 30, "Mg": 15, "O": 60}, "density_g_per_cm3": 3.11, "r²SCAN_permittivity_at_Γ_as_a_median_of_three_cells": {"static": 8.49, "optical": 2.79}, "gap_at_Γ_eV": {"r²SCAN": 4.29, "r²SCAN+rVV10": 4.22, "PBEsol": 3.54, "HSE06": 5.33, "DD-PBE0": 7.17}}, "definitions": "A cell's barrier is the highest top on the lowest chain of hops found that takes the guest from its lowest site to a site at least 10 Å away, and counts from the lowest site. The search, in r²SCAN, pulled the guest from the low sites in many directions, ran elastic bands between some of them, converged the saddles that mattered, and relaxed to both sides of each. The other methods were run only at the first site and r²SCAN's one or two highest tops, so they can miss their own highest. It's that atom's own barrier, with no field and no other defect. The charge is the whole cell's, and the barrier has no correction for its images. The film's strain energy is that of its atoms as they stand, with the guest taken away, over the untouched film. Its lasting change compares the last site with the first, each emptied and relaxed. Two of the film's atoms count as bonded up to 0.33 Å over their covalent radii's sum, unless both are Si, Ge, B or P and they share two or more N, O or C neighbours. A bond is listed as broken or made only if their distance also changes by over 0.5 Å, and a metal's contacts with metals, Si or Ge aren't listed.", "this_charge's_mean_energy_over_the_stablest_at_mid-gap_eV": {"r²SCAN": 0.0, "HSE06": 0.0}, "mean_barrier_eV": {"r²SCAN": 3.37, "r²SCAN+rVV10": 3.39, "PBEsol": 3.2, "HSE06": 3.29, "DD-PBE0": 3.31}, "methods_spread_percent_of_r²SCAN's": 6, "methods_agree_on_the_cells'_order": true, "rates": {"about": "log₁₀ of the rate a second of such a move, from each method's mean barrier, with an assumed prefactor of 10¹³ a second, no field, and the film and the charge unchanged. An error of 0.2 eV is 1.5 powers of ten at 400 °C.", "100 °C": {"r²SCAN": -32.5, "r²SCAN+rVV10": -32.8, "PBEsol": -30.2, "HSE06": -31.4, "DD-PBE0": -31.7, "r²SCAN's_slowest_and_fastest_cells": [-36.0, -29.0]}, "400 °C": {"r²SCAN": -12.2, "r²SCAN+rVV10": -12.4, "PBEsol": -11.0, "HSE06": -11.6, "DD-PBE0": -11.8, "r²SCAN's_slowest_and_fastest_cells": [-14.2, -10.3]}}, "by_cell": {"cell 1": {"search": "5 paths that a learned potential proposed, 214 pulls and 16 bands met 114 sites and 24 converged saddles, in 8,723 force calls, of which the last 4,746 gained little or nothing.", "barrier_eV": {"r²SCAN": 3.63, "r²SCAN+rVV10": 3.66, "PBEsol": 3.56, "HSE06": 3.51, "DD-PBE0": 3.44}, "r²SCAN": {"lowest_site": {"film's_bonds_changed": {"broken": {"Mg–O": 5}, "made": {"Mg–O": 7}}, "neighbours_Å": "O 1.98, O 2.05, O 2.08, O 2.16, O 2.36, O 2.42", "guest's_Bader_charge_e": 2.09, "cell's_moment_μB": 0, "film's_strain_energy_eV": 6.8, "atoms_within_3.6_Å_of_the_guest_xyz": "O 0.54 -0.45 -1.85; O -1.17 1.68 0.11; O 0.97 -0.09 1.84; O -0.85 -1.63 1.14; O 1.88 1.41 -0.20; O -1.94 -0.73 -1.25; Al -2.46 1.05 -1.08; Al 0.23 1.34 2.56; Mg 2.17 0.68 -2.02; Al 0.54 -1.83 2.38; Al -0.87 -0.23 -2.91; O 2.39 -1.85 -0.48; Mg 1.14 -2.35 -1.83; O -1.42 1.45 -2.52; O -1.55 0.94 2.81; O -3.34 0.44 0.43; O 0.73 2.85 1.75; Al -3.18 -1.33 0.09; Al 1.54 3.14 0.18; Al 3.24 1.07 1.00"}, "highest_top": {"distance_from_the_lowest_site_Å": 1.6, "film's_bonds_changed_since_then": {"broken": {"Al–O": 1, "Mg–O": 4}, "made": {"Al–O": 1, "Mg–O": 4}}, "neighbours_Å": "O 1.94, O 1.95, O 2.02, O 2.22, O 2.33, O 2.58, O 2.83", "guest's_Bader_charge_e": 2.05, "cell's_moment_μB": 0, "film's_strain_energy_eV": 7.82, "atoms_within_3.6_Å_of_the_guest_xyz": "O -1.75 0.23 0.80; O 1.91 0.21 0.29; O 0.22 -1.70 -1.06; O 0.07 2.22 0.01; O -1.58 -0.02 -1.71; O 0.36 1.12 2.29; Mg 1.95 -0.87 -1.63; Al 1.48 1.99 1.14; O 0.30 -1.67 2.27; Al -2.85 -0.57 -0.47; Mg -1.59 -1.84 1.68; Al -1.96 2.05 0.93; Al -1.16 -1.73 -2.25; Al -0.11 -0.31 3.23; O -2.36 -2.32 -0.70; Al -1.86 1.62 -2.39; O 1.66 0.57 -2.98; Al 3.09 -0.35 1.54; O -2.59 2.35 -0.71"}, "hops": [{"top_eV": 3.63, "neighbours_at_the_top_Å": "O 1.94, O 1.95, O 2.02, O 2.22, O 2.33, O 2.58, O 2.83", "next_site_eV": 1.91, "neighbours_there_Å": "O 2.05, O 2.06, O 2.15, O 2.17, O 2.23, O 2.25, O 2.69", "guest_moves_Å": 2.6, "film's_largest_move_Å": 3.3}, {"top_eV": 3.02, "neighbours_at_the_top_Å": "O 2.08, O 2.08, O 2.10, O 2.12, O 2.14, O 2.21, Mg 2.64, O 2.75", "next_site_eV": 2.3, "neighbours_there_Å": "O 1.99, O 2.08, O 2.12, O 2.13, O 2.23, O 2.23", "guest_moves_Å": 0.3, "film's_largest_move_Å": 1.9, "lesser_sites_passed": 2}, {"top_eV": 3.43, "neighbours_at_the_top_Å": "O 1.89, O 2.03, O 2.06, O 2.33, O 2.42, O 2.83", "next_site_eV": 1.82, "neighbours_there_Å": "O 1.93, O 2.04, O 2.06, O 2.17, O 2.33, O 2.40, O 2.83", "guest_moves_Å": 2.5, "film's_largest_move_Å": 0.9, "lesser_sites_passed": 2}, {"top_eV": 2.35, "neighbours_at_the_top_Å": "O 1.97, O 2.01, O 2.05, O 2.12, O 2.17, O 2.42, O 2.86", "next_site_eV": 1.86, "neighbours_there_Å": "O 2.00, O 2.03, O 2.05, O 2.09, O 2.17, O 2.21", "guest_moves_Å": 0.9, "film's_largest_move_Å": 1.5, "lesser_sites_passed": 2}, {"top_eV": 2.9, "neighbours_at_the_top_Å": "O 1.94, O 2.02, O 2.03, O 2.04, O 2.18", "next_site_eV": 1.3, "neighbours_there_Å": "O 1.96, O 1.99, O 2.05, O 2.09, O 2.54, O 2.54, O 2.61", "guest_moves_Å": 3.9, "film's_largest_move_Å": 1.4, "lesser_sites_passed": 5}, {"top_eV": 3.33, "neighbours_at_the_top_Å": "O 2.00, O 2.03, O 2.14, O 2.20, O 2.52, O 2.53, O 2.85, O 2.96", "next_site_eV": 1.56, "neighbours_there_Å": "O 2.00, O 2.01, O 2.09, O 2.15, O 2.37, O 2.58, O 2.90", "guest_moves_Å": 6.2, "film's_largest_move_Å": 1.3, "lesser_sites_passed": 6}], "film's_bonds_changed_at_the_end": {"broken": {"Al–O": 2, "Mg–O": 5}, "made": {"Al–O": 4, "Mg–O": 4}}, "lasting_change_in_the_film_eV": -2.28}}, "cell 2": {"search": "13 paths that a learned potential proposed, 430 pulls and 16 bands met 215 sites and 53 converged saddles, in 18,411 force calls, of which the last 4,676 gained little or nothing. It had gone on from a lower site that was found after it first ended.", "barrier_eV": {"r²SCAN": 3.11, "r²SCAN+rVV10": 3.11, "PBEsol": 2.84, "HSE06": 3.08, "DD-PBE0": 3.17}, "r²SCAN": {"lowest_site": {"film's_bonds_changed": {"broken": {"Al–O": 3, "Mg–O": 6}, "made": {"Al–O": 2, "Mg–O": 6}}, "neighbours_Å": "O 1.98, O 2.06, O 2.11, O 2.21, O 2.31, O 2.40", "guest's_Bader_charge_e": 2.08, "cell's_moment_μB": 0, "film's_strain_energy_eV": 6.84, "atoms_within_3.6_Å_of_the_guest_xyz": "O -0.64 0.42 -1.82; O -1.95 -0.40 0.55; O 1.51 1.07 1.02; O 2.01 -0.79 -0.45; O 0.25 -2.23 0.52; O -0.93 1.82 1.27; Al 2.04 -1.87 1.06; Al -2.55 1.40 0.57; Mg -0.73 -1.82 2.30; Al -1.01 2.14 -1.99; Mg 0.67 2.90 0.85; Al 3.12 0.53 0.46; O 0.56 -2.24 -2.23; Mg 1.31 0.46 2.90; O 0.36 2.98 -1.17; O -0.64 -0.01 3.22; Mg -1.04 -1.19 -2.91; Al 2.15 -1.48 -2.06; O 1.29 -1.69 2.65; Al 0.29 -3.29 -0.88; O -2.39 2.46 -0.91"}, "highest_top": {"distance_from_the_lowest_site_Å": 5.2, "film's_bonds_changed_since_then": {"broken": {"Al–O": 7, "Mg–O": 5}, "made": {"Al–O": 7, "Mg–O": 5}}, "neighbours_Å": "O 1.89, O 2.01, O 2.07, O 2.27, O 2.28", "guest's_Bader_charge_e": 2.03, "cell's_moment_μB": 0, "film's_strain_energy_eV": 9.44, "atoms_within_3.6_Å_of_the_guest_xyz": "O 1.41 -0.62 -1.09; O -0.96 1.66 -0.62; O -1.42 -1.25 -0.85; O 1.88 0.05 1.28; O -0.02 -1.56 1.66; Al 1.72 -1.77 1.16; Mg -2.51 0.48 -1.03; Mg 2.99 0.43 -0.49; Al 0.28 -0.43 3.04; O 0.28 1.29 2.82; Al -0.89 -1.64 -2.50; Al 1.83 1.85 1.86; O -0.60 -0.02 -3.16; O -3.22 0.05 0.89; O 1.47 -3.10 -0.04; Mg -2.83 -1.99 0.32; O 2.67 2.32 0.27"}, "hops": [{"top_eV": 2.97, "neighbours_at_the_top_Å": "O 1.95, O 2.11, O 2.24, O 2.36, O 2.60, O 2.67, O 2.70, Mg 3.00", "next_site_eV": 1.09, "neighbours_there_Å": "O 1.95, O 2.00, O 2.10, O 2.14, O 2.22", "guest_moves_Å": 3.8, "film's_largest_move_Å": 3.3, "lesser_sites_passed": 9}, {"top_eV": 3.11, "neighbours_at_the_top_Å": "O 1.89, O 2.01, O 2.07, O 2.27, O 2.28", "next_site_eV": 1.15, "neighbours_there_Å": "O 2.01, O 2.04, O 2.09, O 2.22, O 2.23, O 2.23", "guest_moves_Å": 3.0, "film's_largest_move_Å": 1.7, "lesser_sites_passed": 2}, {"top_eV": 3.11, "neighbours_at_the_top_Å": "O 1.96, O 2.00, O 2.04, O 2.23, O 2.31, Al 2.52, O 2.80", "next_site_eV": 1.61, "neighbours_there_Å": "O 2.00, O 2.05, O 2.07, O 2.12, O 2.18", "guest_moves_Å": 2.5, "film's_largest_move_Å": 2.7}, {"top_eV": 3.1, "neighbours_at_the_top_Å": "O 1.99, O 2.00, O 2.02, O 2.14, O 2.48, Mg 3.21", "next_site_eV": 1.4, "neighbours_there_Å": "O 1.99, O 2.08, O 2.12, O 2.16, O 2.17, O 2.73", "guest_moves_Å": 4.2, "film's_largest_move_Å": 3.1, "lesser_sites_passed": 9}, {"top_eV": 2.92, "neighbours_at_the_top_Å": "O 1.94, O 2.08, O 2.08, O 2.12, O 2.16", "next_site_eV": 0.63, "neighbours_there_Å": "O 1.94, O 2.07, O 2.18, O 2.19, O 2.21, O 2.32, O 2.82", "guest_moves_Å": 3.0, "film's_largest_move_Å": 2.5, "lesser_sites_passed": 1}, {"top_eV": 2.85, "neighbours_at_the_top_Å": "O 1.87, O 2.04, O 2.19, O 2.23, O 2.59, O 2.83", "next_site_eV": 1.48, "neighbours_there_Å": "O 1.93, O 2.04, O 2.14, O 2.18, O 2.18, O 2.91", "guest_moves_Å": 5.9, "film's_largest_move_Å": 2.6, "lesser_sites_passed": 5}], "film's_bonds_changed_at_the_end": {"broken": {"Al–O": 4, "Mg–O": 9}, "made": {"Al–O": 3, "Mg–O": 10}}, "lasting_change_in_the_film_eV": -1.26}}}, "doubts": ["Some of these results are doubtful; see the notes after them."], "notes_on_the_results": {"doubts": ["In cell 2 the guest leaves the film damaged, so a lower way probably exists, which may be a collective one."]}, "run_times": ["further relaxations at one charge, in r²SCAN at the searches' cutoff, in our DFT code, 2 runs (106 atoms): 60 s each on one H100.", "a stretch of the search for hops, in r²SCAN at the searches' cutoff, in our DFT code, 6 runs (106 atoms): 290 to 573 s each on one H100.", "searches for saddles and their ends with a learned potential, and not DFT, 6 runs (106 atoms): 369 to 619 s each on one shared H100.", "saddles from proposed paths, in r²SCAN at the searches' cutoff, in our DFT code, 3 runs (106 atoms): 107 to 178 s each on one H100.", "bands that could complete a lower chain, in r²SCAN at the searches' cutoff, in our DFT code (106 atoms): 25 s on one H100.", "single points in r²SCAN, with the search for lower states, in our DFT code, 9 runs (105 to 106 atoms): 86 to 395 s each on 8 vCPUs (AMD EPYC 9755).", "single points in r²SCAN, then r²SCAN+rVV10, then PBEsol, with the search for lower states, in our DFT code, 6 runs (106 atoms): 90 to 140 s each on 8 vCPUs (AMD EPYC 9755).", "single points in HSE06, then DD-PBE0, with the search for lower states, in our DFT code, 6 runs (106 atoms): 14 to 20 s each on one H100.", "relaxations of the film with the guest taken out, in r²SCAN at the searches' cutoff, in our DFT code, 3 runs (105 atoms): 322 to 383 s each on 4 vCPUs (AMD EPYC 9755)."]}